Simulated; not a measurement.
{"formula": "SrY2Al9", "space_group": "R-3m", "property": "plasma frequency and Fermi velocity", "method": {"name": "r²SCAN", "program": "The DFT code and BoltzTraP2 26.3.1", "known_error": "In our tests on 28 metals, its plasma frequencies missed the measured ones by 13% in the median and were mostly too high, most of all in the magnets Fe and FeSn, at 1.7 and 2.6 times the measured."}, "notes": ["BoltzTraP2 interpolated the bands from 663 irreducible k-points. The sums over the Fermi surface are at 300 K, without spin–orbit coupling. The plasma frequency is Drude's, unscreened. All electrons are taken to have one mean free path λ, which isn't calculated. Correlations that make electrons heavier are left out."], "structure": {"cell": {"a": 5.652, "c": 26.322}, "sites": [["Sr", "3a", 0, 0, 0], ["Y", "6c", 0, 0, 0.1424], ["Al", "3b", 0, 0, 0.5], ["Al", "6c", 0, 0, 0.3361], ["Al", "18h", 0.1627, 0.8373, 0.2486]], "relaxed_in": "r²SCAN", "starting_structure": "a calculated one from the Alexandria database"}, "values": {"plasma_frequency_eV": 3.48, "rms_fermi_velocity_1e5_m_per_s": 5.2, "resistivity_times_mean_free_path_1e-16_ohm_m2": 22.3, "lowest_plasma_frequency_eV": 3.24, "highest_plasma_frequency_eV": 3.59, "resistivity_times_mean_free_path_along_best_axis_1e-16_ohm_m2": 21.0, "resistivity_times_mean_free_path_along_worst_axis_1e-16_ohm_m2": 25.5}, "ground_state": {"method": "r²SCAN", "program": "dft", "energy_above_hull_meV_per_atom": 43, "magnetic_order": "none"}, "notes_on_the_results": {"notes": ["The plasma frequency is 3.59 eV in the ab plane and 3.24 along c, with a root mean square of 3.48. On their own k-mesh, these sums have 0.35 states per eV and atom at the Fermi level.", "The resistivity times λ is 21.0 × 10⁻¹⁶ Ω m² in the ab plane and 25.5 along c, with a harmonic mean of 22.3."]}, "run_times": {"this_property": ["r²SCAN single point with band energies (12 atoms, 196 k-points, bands at 40 k-points): 13 s on 4 vCPUs (AMD EPYC).", "r²SCAN single point with band energies, 6 runs (12 atoms, 196 k-points): from 7 s (bands at 98 k-points) to 18 s (bands at 663 k-points) on 16 vCPUs (AMD EPYC), summing to 71 s.", "BoltzTraP2, band interpolation and Boltzmann transport, 4 runs (12 atoms, 7 bands): from 4 s (40 irreducible k-points) to 6 s (663 irreducible k-points) on 4 vCPUs (AMD EPYC), summing to 20 s.", "Together these used 21 vCPU-minutes."]}}